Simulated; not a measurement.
{"material": "amorphous Ga₁₃Te₆₉Se₁₈", "nominal_atomic_percent": {"Ga": 13.0, "Se": 18.0, "Te": 69.0}, "how_its_cells_were_made": "A learned potential (a NEP) cooled 6 melts of about 100 atoms (starting temperature 1200 K) at 0.7 K/ps, under 0.3 GPa, and another, PET-MAD, annealed them. VASP, in r²SCAN+rVV10 without spin, then relaxed each glass's atoms and volume at 0 K. The melts were cooled under a load, which was chosen to bring six trial glasses near their measured densities. So fast a quench leaves more disorder than a real glass has, and the composition may really crystallise or unmix.", "cell": "Number 1 of 6. One cell's values scatter about the glass's.", "atoms_in_the_cell": {"Ga": 12, "Se": 18, "Te": 67}, "structure": {"method": "A learned potential's quench, last relaxed in r²SCAN+rVV10 by our DFT code.", "cubic_cell_side_angstrom": 14.852, "positions_angstrom": {"Ga": [[3.45, 4.96, 12.2], [2.41, 1.18, 12.22], [11.71, 6.2, 12.04], [2.21, 3.65, 4.96], [2.05, 6.34, 0.77], [13.37, 7.07, 0.59], [14.45, 4.25, 2.5], [14.7, 4.17, 13.55], [4.31, 12.55, 4.42], [6.27, 0.84, 3.7], [6.67, 3.54, 12.02], [5.85, 9.2, 4.66]], "Se": [[9.79, 0.64, 12.03], [8.29, 1.27, 5.06], [4.54, 14.82, 5.07], [2.45, 6.9, 13.23], [1.3, 4.06, 0.68], [0.55, 8.02, 1.48], [11.96, 9.06, 0.69], [5.73, 3.41, 9.79], [12.83, 2.69, 13.81], [12.43, 5.15, 1.65], [4.85, 10.9, 6.08], [13.93, 6.47, 13.06], [4.96, 3.89, 13.69], [10.69, 8.36, 12.29], [4.15, 6.54, 1.99], [1.91, 1.54, 3.85], [8.18, 5.38, 12.07], [0.61, 5.31, 4.35]], "Te": [[4.83, 5.83, 10.1], [11.74, 14.09, 0.82], [8.6, 6.69, 0.46], [3.52, 8.64, 3.38], [14.04, 2.98, 7.22], [8.19, 4.39, 7.66], [13.01, 11.86, 6.71], [8.77, 13.28, 8.02], [0.43, 8.99, 5.88], [7.44, 1.13, 12.97], [4.47, 14.54, 8.31], [2.29, 14.13, 1.11], [7.03, 14.37, 1.59], [14.18, 11.98, 10.44], [0.91, 13.55, 6.23], [7.08, 8.87, 8.37], [9.73, 7.7, 2.86], [7.81, 8.82, 11.8], [11.93, 5.44, 9.5], [11.51, 12.12, 12.72], [13.54, 0.5, 8.43], [10.56, 14.03, 4.8], [10.3, 4.28, 13.18], [10.39, 2.71, 10.52], [4.8, 4.1, 5.22], [7.67, 12.76, 10.79], [5.8, 3.27, 2.74], [8.52, 5.2, 3.47], [2.41, 10.2, 14.59], [2.11, 12.94, 8.64], [5.49, 11.9, 2.18], [6.27, 11.82, 8.52], [1.73, 11.93, 4.13], [2.93, 7.46, 5.94], [10.44, 10.61, 6.92], [7.64, 10.12, 3.02], [11.28, 7.95, 5.96], [14.05, 6.93, 7.5], [0.28, 11.91, 0.12], [13.18, 8.51, 4.02], [10.68, 0.98, 8.07], [13.14, 1.42, 11.42], [14.28, 1.66, 3.27], [10.07, 4.49, 5.69], [6.16, 7.14, 6.26], [1.94, 9.21, 9.27], [14.05, 9.27, 9.79], [8.1, 2.15, 0.62], [1.8, 6.39, 8.69], [12.71, 12.41, 3.99], [0.31, 14.47, 12.38], [7.55, 9.22, 14.6], [1.89, 3.18, 7.59], [7.69, 1.49, 7.49], [9.64, 12.4, 14.77], [13.31, 10.13, 13.6], [6.19, 12.22, 13.37], [10.79, 9.52, 9.82], [3.71, 11.56, 12.46], [4.83, 7.91, 14.11], [9.68, 7.13, 8.85], [14.81, 0.69, 0.56], [1.38, 3.52, 11.44], [4.52, 0.14, 11.04], [10.83, 1.0, 2.7], [5.0, 8.79, 11.44], [3.77, 1.24, 14.48]]}}, "density": {"method": "The volume that VASP's r²SCAN+rVV10 gave after the learned potential's quench.", "known_error": "It was about 4% under the measured density in 32 chalcogenide glasses and films.", "g_per_cm3": 5.48}, "thermal_conductivity": {"method": "Calculated by the harmonic theory of Allen and Feldman, in r²SCAN+rVV10 without spin, by our plane-wave PAW DFT code. That relaxed the cell's atoms again at its volume, to 0.003 eV/Å, and found its force constants by perturbation theory, at 420 eV and Γ. They were interpolated to 4×4×4 wavevectors. The long-ranged forces of the Born charges are left out in this cell, where the filled and empty levels at that k-point, which may be a defect's, lie within 0.5 eV, and the levels there are smeared by 0.05 eV. A mode's diffusivity sums its couplings to the others by the heat flux, and we gave that sum's delta function a Gaussian's standard deviation of 0.3 meV, which is four spacings of the lower half of the modes. The modes have Bose–Einstein statistics, and the structure is frozen at every temperature. Anharmonicity, the long free paths of sound waves, any electrons' heat and a film's interfaces are left out.", "known_error": "It usually reads low, and it failed its check on changes. For about 35 chalcogenide glasses and films at room temperature, it gave a median of about 0.75 of the measured value, and 0.6 to 1.15 for eight in ten. Most bulk selenides read about 0.7, as did Ge₂Sb₂Te₅, the best-measured film, while one laboratory's films and two Te-rich glasses mostly read high. It followed the changes among bulk Ge–Ga–Se glasses, but among like tellurides it did worse than assuming none. Other temperatures are unchecked, and many such glasses soften or crystallise below 600 K.", "cautions": ["Some of these results are doubtful; see the notes after them."], "at_300_k_w_per_m_k": 0.148, "along_x_y_and_z_at_300_k_w_per_m_k": [0.153, 0.154, 0.137], "by_temperature_w_per_m_k": {"100 K": 0.14, "150 K": 0.145, "200 K": 0.146, "250 K": 0.147, "300 K": 0.148, "400 K": 0.148, "500 K": 0.149, "600 K": 0.149}, "notes_on_the_results": {"cautions": ["In this cell, some interpolated modes away from Γ are imaginary, and are left out.", "It had an imaginary mode of 6.3 cm⁻¹ at Γ, and was pushed along that and relaxed again."]}}, "run_times": ["r²SCAN+rVV10 relaxation, perturbation theory and Allen–Feldman sums in our DFT code (97 atoms): 7,715 s on 16 vCPUs (AMD EPYC)."]}